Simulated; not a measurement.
{"formula": "AgZn2InTe4", "space_group": "I-42m", "property": "vacancy", "of": {"defect": "In vacancy", "charge": 0}, "method": {"name": "r²SCAN+rVV10 supercell, relaxed in a fixed cell", "program": "dft", "known_error": "In 25 pure metals the vacancy's energy was 0.3 eV from the measured one on average and up to 1.1 eV off, and five vacancies other than O's in compounds with a gap were 0.2 to 1.1 eV too low; no alloy or metallic compound was checked, and of magnetic compounds only two oxides, whose O vacancies were 0.3 and 0.9 eV too high."}, "notes": ["It is in a supercell of 64 atoms that repeats every 12.5 Å.", "In the compound the chemical potential of In is at most its element's, and wherever it is lower, the vacancy costs less by as much.", "This functional tends to spread holes that may really be localised, with a distortion and a deep level, and no starting structure was made to localise a single one.", "Only the neutral defect was calculated, though in a crystal with a gap a charged one may cost less.", "The values leave out spin–orbit coupling.", "The remaining notes are on the crystal's structure and ground state.", "r²SCAN+rVV10 puts Cu's and Ag's filled d levels too high, so such a compound's gap is typically 0.6 to 1.1 eV too narrow, and can close.", "With spin–orbit coupling a gap in r²SCAN+rVV10 is usually too narrow, so it needn't be nearer the real one than the gap without."], "structure": {"cell": {"a": 6.259, "c": 12.526}, "sites": [["Ag", "2a", 0, 0, 0], ["Zn", "4d", 0, 0.5, 0.25], ["In", "2b", 0, 0, 0.5], ["Te", "8i", 0.2472, 0.2472, 0.1335]], "relaxed_in": "r²SCAN+rVV10", "starting_structure": "a calculated one from the Materials Project"}, "values": {"formation_energy_with_its_atom_put_in_its_element_eV": 2.96, "the_same_with_no_atom_moved_eV": 3.57, "element_as": "fcc In (space group Fm-3m)", "change_of_net_moment_muB": 1.2}, "ground_state": {"method": "r²SCAN+rVV10", "program": "dft", "energy_above_hull_meV_per_atom": 10, "magnetic_order": "none"}, "notes_on_the_results": {"notes": ["Relaxing moves the nearest atoms: 4 Te by 0.37 Å inwards.", "The crystal's gap in r²SCAN+rVV10 is 1.08 eV, and the vacancy leaves 3.0 holes in the valence band or near it. Electrons or holes crowd the band of so small a cell, and an estimate of that, 0.04 eV, has been taken off the energy.", "A learned potential (PET-OMat) gave DFT its first guess, and found no other low minimum by pushing the atoms around this vacancy. From the undistorted crystal, DFT reached the same energy. Three further starting structures for DFT had a new bond between two of the vacancy's anions, or one anion moved into the empty site. Those gave no clearly lower form. Also relaxed: the same site from a starting structure with bonded anions, 0.13 eV higher (its largest move is Te's 0.79 Å and its shortest new contact is Te–Te at 2.91 Å); the same site from a starting structure with bonded anions, 0.61 eV higher (its largest move is Te's 0.88 Å and its shortest new contact is Te–Te at 2.85 Å). A hybrid might put the form with bonded anions lowest, since a functional without exact exchange favours holes that are spread out. HSE with 34.5% exact exchange and spin–orbit coupling puts the Te–Te pair of CdTe's Cd vacancy 0.52 eV under the tetrahedral form (Kavanagh et al., arXiv:2103.00984)."]}, "run_times": {"this_property": ["The learned potential PET-OMat, relaxations of a supercell with a vacancy (63 atoms, 1 defect position): 38 s on 16 vCPUs (AMD EPYC).", "r²SCAN+rVV10 relaxation in a fixed cell, 10 runs (9 k-points): from 36 s (64 atoms, 5 steps) to 4.7 min (63 atoms, 19 steps) on 16 vCPUs (AMD EPYC), summing to 15 min.", "r²SCAN+rVV10 single point, 14 runs (63 atoms, spin-polarised): from 47 s (9 k-points) to 2.1 min (16 k-points) on 16 vCPUs (AMD EPYC), summing to 19 min.", "r²SCAN+rVV10 single point, 2 runs (8 atoms): 9 s (128 k-points) and 11 s (72 k-points) on 4 vCPUs (Intel Xeon).", "Together these used 9.2 vCPU-hours.", "Its runs, timed or not, include those on the perfect crystal, but not any shared ones behind its element's energy."]}}